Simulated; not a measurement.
{"formula": "Li6Fe5O12", "space_group": "C2", "property": "orbital make-up of the electronic states", "method": {"name": "r²SCAN+U (U = 2.5 eV on Fe), with Löwdin's projections of the states", "program": "our DFT code", "known_error": "In our tests on eleven compounds of Cr to Ni, VASP's U, which acts on other orbitals than our DFT code's, gave the d states 1 to 9 points more of the valence edge, in one made the lowest empty state another band's, and moved the d states' centre up by up to 0.4 eV and the anion's p down by up to 0.6 in the five where those were compared, while another choice of orbitals often changes a share by 10 to 60% of itself."}, "notes": ["Our DFT code projects the states on free atoms' orbitals, made orthogonal by Löwdin's method, and our own script averages over energy, so counts and shares are approximate.", "A shell's centre is the mean energy of the middle 80% of its filled states, over all its element's atoms, and its marks are the means around their 10% and 90% points. Its count includes its share of the bonds, so a formally empty shell has one too.", "What a shell has below the lowest energy that is counted, as in the 2s bands of N, O and F, is left out, so its count can be short.", "Energies are from the valence-band top, and states are counted down to −12 eV. A shell may have gaps between its marks, so its centre is a mean and needn't be a level. Weight in a distant band can pull a mark far out, and the centre too.", "The U lowers the filled states of the shell that it acts on and raises the empty ones, so these figures depend on its size.", "The shares of the highest filled and the lowest empty state are means over any states that are degenerate with them. Those within 0.3 eV can differ, since a flatter band nearby can outweigh that state.", "The rest of the states lies in shells that aren't named, such as most elements' outer s, or in no orbital, as between the atoms. Most metals' empty p shells aren't projected on, so their neighbours' counts and shares take in part of that weight.", "The remaining notes are on the crystal's structure and ground state.", "In our tests on oxides, the gap in r²SCAN with a U missed measured ones by 0.5 eV on average, and was about as often too wide as too narrow.", "r²SCAN+U can choose the wrong magnetic order, or give one to a crystal that really has none."], "caution": "The crystal's structure or ground state is in some doubt; see the notes after the results.", "values": {"filled_shells": {"Fe 3d": {"electrons_per_atom": 5.6, "centre_eV": -5.9, "lower_mark_eV": -7.4, "upper_mark_eV": -2.2}, "O 2p": {"electrons_per_atom": 5.1, "centre_eV": -2.9, "lower_mark_eV": -5.7, "upper_mark_eV": -1.0}}, "shares_within_0.3_eV_of_the_valence_band_top_percent": {"O 2p": 76, "Fe 3d": 21, "the rest": 3}, "shares_within_0.3_eV_of_the_conduction_band_bottom_percent": {"O 2p": 67, "Fe 3d": 28, "the rest": 5}, "shares_of_the_highest_filled_state_percent": {"O 2p": 77, "Fe 3d": 21, "the rest": 3}, "shares_of_the_lowest_empty_state_percent": {"O 2p": 64, "Fe 3d": 30, "the rest": 6}, "other_spins_edge_below_the_valence_band_top_eV": 0.38, "other_spins_edge_above_the_conduction_band_bottom_eV": 1.06, "top_and_bottom_have_opposite_spins": false}, "structure": {"cell": {"a": 5.267, "b": 8.507, "c": 9.391, "beta": 97.49}, "sites": [["Li", "2a", 0, 0, 0], ["Li", "2a", 0, 0.3316, 0], ["Li", "4c", 0.2317, 0.1672, 0.2389], ["Li", "4c", 0.2496, 0.847, 0.2438], ["Fe", "2a", 0, 0.6786, 0], ["Fe", "2b", 0, 0.1868, 0.5], ["Fe", "2b", 0, 0.8295, 0.5], ["Fe", "4c", 0.2433, 0.508, 0.2499], ["O", "4c", 0.0667, 0.0096, 0.3632], ["O", "4c", 0.0759, 0.5114, 0.8642], ["O", "4c", 0.1219, 0.8289, 0.8848], ["O", "4c", 0.1462, 0.1544, 0.8751], ["O", "4c", 0.1552, 0.3406, 0.3706], ["O", "4c", 0.1656, 0.6855, 0.3838]], "relaxed_in": "r²SCAN+U (U = 2.5 eV on Fe)", "starting_structure": "a calculated one from the Materials Project"}, "ground_state": {"method": "r²SCAN+U", "program": "our DFT code", "energy_above_hull_meV_per_atom": 43, "magnetic_order": "ferrimagnetic"}, "notes_on_the_results": {"notes": ["The remaining notes are on the crystal's structure and ground state.", "The electrons with a U may settle in several states, and this is the lowest that a search found in this cell."]}, "run_times": {"this_property": ["Our DFT code, r²SCAN+U single point with density of states (23 atoms, 196 k-points, 1,014-point k-mesh for the density of states, spin-polarised): 1.9 min on 16 vCPUs (AMD EPYC)."]}}